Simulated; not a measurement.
{"material": "amorphous SiO₂/largely crystalline HfO₂ with an oxide layer of 75% Sn and 25% Na", "family": "dipole layers between amorphous silica and largely crystalline hafnia", "design": {"dopant": "Na", "codopant": "Sn", "share": 75}, "added_cations_1e14_per_cm2": {"Na": 1.81, "Sn": 5.44}, "method": "Learned potentials made this structure. NEP89 quenched the two films, and PET-MAD relaxed them, and then, with every mass set to 25 u, melted the middle of the stack at 5000 K, held it at 3200 K for 4.5 ps, cooled it to 1400 K in 9 ps and then to 100 K, and relaxed it. r²SCAN at 500 eV (PAW, Γ point, dipole correction) then relaxed it for up to 12 steps, towards 0.12 eV/Å. Atoms tagged 0 stayed where the potentials put them, and those tagged 2 moved as one body. The undoped stacks' and crystalline oxides' values were calculated beforehand in the DFT code, with the same PAW files. A threshold shift is the vacuum step of a blank, which is the same stack with a layer of HfO₂, less this stack's.", "check_against_measurements": "This method missed its check: for six elements, differences between mean shifts were 0.32 V off, where 0.25 was allowed and predicting no change gives 0.44. That supports a large change's direction, and not its size. The other quantities are unchecked. No measured shift was compared for Na. No measured shift was compared for Sn.", "limits": "There is no silicon channel, gate metal or fixed charge, and the layer was put at the interface by hand. The potentials have no explicit long-range electrostatics. PET-MAD's energies favour large dipoles more than r²SCAN's do, so it probably exaggerates differences between layers. The slab's free faces can set its gap. The melt's height is fixed by an assumed volume for each oxide, which the added thickness mostly repeats.", "note": "This is one small glass. Its step scatters from glass to glass by 0.6 to 1.2 V, depending on the layer, so only the mean of many is a prediction. A state's shares are as the DFT code divides it among the atoms, and another division would give other shares.", "zero_of_the_shifts": "The blank only adds HfO₂ to HfO₂, which should shift nothing, yet its vacuum step lies 0.26 ± 0.05 V from that of the stack with no layer, for an unknown cause. So the zero of these shifts is unsure by about that much, and those from the blank were mostly more negative than the measured ones.", "threshold_shift_of_all_cells_V": {"mean": -0.454, "standard_error": 0.077, "cells": 123, "mean_from_the_stack_with_no_layer": -0.196}, "r2SCAN": {"vacuum_step_hafnia_less_silica_eV": 0.215, "slab_gap_eV": 3.001, "highest_filled_state_shares": {"O": 0.96, "Si": 0.0, "Hf": 0.04, "Sn": 0.0, "Na": 0.0}, "lowest_empty_state_shares": {"O": 0.56, "Si": 0.07, "Hf": 0.03, "Sn": 0.33, "Na": 0.01}, "threshold_shift_V": -0.669, "largest_force_left_eV_per_angstrom": 0.077, "dopants": {"Na": {"effective_coordination_number": 4.42, "oxygen_bond_angstrom": 2.422, "share_of_its_oxygens_on_Si": 0.9, "share_of_its_oxygens_on_Hf": 0.2}, "Sn": {"effective_coordination_number": 5.07, "oxygen_bond_angstrom": 2.034, "share_of_its_oxygens_on_Si": 0.35, "share_of_its_oxygens_on_Hf": 0.68}}, "Si_O_Si_bridges": 39, "oxygens_on_one_Si": 18, "O_O_bonds": 0}, "structure_from_the_learned_potentials": {"cell_angstrom": [10.5, 10.5, 29.0], "elements": "O O Si Si Si O O O Si O O Si O O Si O Si O Si Si O O O O O Si O Si O O O O Si O Si Si O O Si O O O O Si O O O O O O Si O O Si O O O O O O Si O Si O Si Si O O O Si Si O O O O O O O Hf O O Hf O Hf O Hf Hf O Hf O Hf Hf O O Hf O O O Hf O O O O O O Hf O O Hf O O Hf O O Hf O Hf O Hf O Hf Hf Hf O Hf O Hf O O O Hf O O O O O O O O O Hf O O Hf O O O O Sn O O Sn O O Sn O O Sn Na O Na O Sn O Sn", "tags": "111000111001100110111010000111100000001000100111101011110011111010111000221111211121221112211211222122211221112111112111122122111212121122111112111111111111111111111", "positions_angstrom": [[4.111, 9.973, 10.774], [8.847, 10.359, 10.991], [0.58, 8.016, 9.706], [5.177, 0.056, 6.856], [10.236, 8.836, 7.242], [8.065, 0.122, 8.555], [9.628, 2.339, 11.124], [1.754, 0.637, 10.614], [6.654, 1.961, 13.703], [1.141, 4.42, 7.635], [4.697, 5.555, 5.675], [0.296, 3.481, 11.103], [9.938, 4.818, 10.652], [2.021, 5.082, 5.271], [1.091, 3.98, 6.069], [0.296, 8.508, 14.982], [6.413, 8.608, 14.953], [6.965, 6.523, 6.819], [7.541, 10.195, 10.05], [4.889, 5.167, 9.504], [0.986, 6.556, 9.056], [5.476, 10.496, 8.419], [8.325, 6.595, 9.288], [4.266, 1.364, 6.457], [8.49, 2.088, 6.826], [3.159, 6.142, 5.801], [2.283, 10.496, 5.485], [4.925, 0.552, 9.855], [0.896, 3.662, 12.574], [1.386, 3.022, 9.935], [5.265, 6.644, 10.036], [9.384, 10.019, 6.446], [2.674, 8.983, 5.999], [4.204, 9.258, 6.576], [2.622, 1.268, 6.469], [8.585, 3.684, 6.482], [8.774, 4.814, 7.663], [2.877, 6.382, 7.388], [2.278, 1.707, 9.53], [6.706, 0.15, 6.25], [2.934, 7.616, 5.117], [1.292, 8.655, 6.831], [7.754, 1.494, 12.619], [8.154, 0.487, 6.977], [1.854, 2.555, 5.891], [6.877, 8.78, 10.387], [3.256, 4.933, 9.423], [6.583, 4.859, 15.68], [5.5, 4.191, 10.701], [9.471, 7.399, 7.049], [5.15, 4.31, 12.333], [7.084, 4.106, 5.892], [8.019, 6.273, 11.832], [9.174, 1.044, 12.016], [6.4, 0.876, 10.471], [1.999, 8.589, 10.159], [10.009, 3.853, 5.636], [5.543, 4.683, 8.039], [5.533, 7.403, 15.512], [10.134, 7.51, 10.949], [9.132, 6.24, 10.657], [9.061, 4.334, 15.282], [2.514, 9.788, 11.101], [2.164, 1.002, 8.029], [8.052, 5.294, 16.145], [2.068, 5.464, 8.452], [10.204, 0.614, 13.132], [3.917, 1.837, 9.704], [6.308, 3.457, 13.111], [8.352, 6.4, 7.681], [6.032, 5.204, 6.565], [10.206, 9.215, 8.822], [9.347, 3.334, 22.238], [1.842, 10.195, 21.619], [0.044, 0.996, 15.848], [2.423, 1.386, 14.333], [9.024, 1.588, 20.047], [2.689, 3.009, 17.953], [3.284, 8.595, 22.068], [5.287, 5.87, 12.841], [6.089, 7.101, 18.662], [2.144, 7.932, 16.21], [9.926, 8.678, 23.883], [5.848, 3.717, 21.075], [1.872, 1.6, 23.544], [3.053, 1.558, 21.881], [9.475, 8.436, 16.685], [2.514, 5.56, 19.793], [1.128, 10.225, 14.172], [4.101, 3.377, 22.034], [8.659, 1.416, 22.034], [2.263, 9.616, 18.958], [8.736, 10.048, 17.798], [6.783, 4.751, 22.779], [5.992, 10.245, 20.964], [5.249, 1.204, 13.805], [9.738, 7.028, 21.997], [7.185, 7.742, 23.809], [5.909, 6.615, 22.858], [0.893, 9.099, 17.346], [9.852, 10.17, 21.743], [1.477, 3.55, 21.745], [1.953, 8.646, 23.698], [2.976, 0.522, 17.326], [8.613, 6.772, 15.824], [0.598, 6.921, 23.458], [1.696, 6.81, 21.759], [3.436, 0.861, 19.921], [7.779, 6.518, 19.301], [5.978, 0.294, 18.842], [1.865, 5.026, 23.767], [6.975, 0.42, 17.017], [5.278, 3.296, 19.27], [8.149, 5.013, 17.781], [1.245, 1.679, 17.389], [7.9, 9.098, 20.302], [8.692, 5.238, 21.999], [7.44, 6.812, 21.351], [2.239, 4.705, 16.914], [9.316, 7.437, 18.458], [0.745, 6.568, 19.662], [2.996, 5.171, 22.059], [0.484, 3.383, 23.439], [2.082, 9.505, 12.599], [8.355, 8.538, 22.404], [9.868, 1.418, 23.726], [4.084, 0.634, 15.338], [9.825, 5.211, 20.068], [4.871, 5.671, 20.958], [7.352, 10.332, 22.402], [4.201, 6.644, 19.093], [9.888, 5.209, 23.779], [3.758, 3.867, 15.319], [5.369, 8.386, 21.621], [7.579, 4.472, 20.234], [3.278, 8.27, 20.12], [3.914, 6.762, 23.119], [4.28, 0.019, 22.306], [5.27, 1.664, 16.666], [8.049, 2.181, 17.507], [8.85, 3.362, 18.985], [5.604, 9.862, 15.682], [6.621, 1.878, 21.405], [0.66, 10.268, 23.332], [1.197, 3.513, 15.587], [10.448, 3.213, 17.787], [4.098, 5.48, 17.437], [3.67, 3.73, 12.5], [4.365, 1.824, 18.426], [7.809, 9.192, 15.674], [0.633, 8.613, 19.822], [9.256, 2.515, 15.854], [1.184, 6.305, 17.594], [2.745, 6.203, 15.35], [9.61, 10.024, 19.63], [2.871, 9.464, 15.143], [0.758, 0.633, 18.986], [6.292, 7.322, 11.656], [9.226, 7.299, 13.597], [7.512, 1.686, 15.101], [7.426, 3.012, 10.634], [6.65, 8.452, 13.344], [4.793, 5.603, 15.47], [3.337, 8.188, 17.771], [2.344, 3.365, 13.92]]}, "structure_after_r2SCAN": {"cell_angstrom": [10.5, 10.5, 29.0], "elements": "O O Si Si Si O O O Si O O Si O O Si O Si O Si Si O O O O O Si O Si O O O O Si O Si Si O O Si O O O O Si O O O O O O Si O O Si O O O O O O Si O Si O Si Si O O O Si Si O O O O O O O Hf O O Hf O Hf O Hf Hf O Hf O Hf Hf O O Hf O O O Hf O O O O O O Hf O O Hf O O Hf O O Hf O Hf O Hf O Hf Hf Hf O Hf O Hf O O O Hf O O O O O O O O O Hf O O Hf O O O O Sn O O Sn O O Sn O O Sn Na O Na O Sn O Sn", "tags": "111000111001100110111010000111100000001000100111101011110011111010111000221111211121221112211211222122211221112111112111122122111212121122111112111111111111111111111", "positions_angstrom": [[4.129, 9.99, 10.753], [8.844, 10.354, 11.002], [0.592, 8.02, 9.693], [5.177, 0.056, 6.856], [10.236, 8.836, 7.242], [8.065, 0.122, 8.555], [9.752, 2.307, 10.897], [1.791, 0.686, 10.593], [6.784, 2.086, 13.575], [1.141, 4.42, 7.635], [4.697, 5.555, 5.675], [0.339, 3.511, 10.998], [9.917, 4.823, 10.595], [2.021, 5.082, 5.271], [1.091, 3.98, 6.069], [0.43, 8.615, 14.819], [6.538, 8.743, 14.82], [6.965, 6.523, 6.819], [7.547, 10.212, 10.048], [4.899, 5.214, 9.485], [0.989, 6.554, 9.051], [5.476, 10.496, 8.419], [8.318, 6.61, 9.276], [4.266, 1.364, 6.457], [8.49, 2.088, 6.826], [3.159, 6.142, 5.801], [2.283, 10.496, 5.485], [4.948, 0.572, 9.85], [0.922, 3.705, 12.469], [1.47, 3.088, 9.862], [5.245, 6.699, 10.011], [9.384, 10.019, 6.446], [2.674, 8.983, 5.999], [4.204, 9.258, 6.576], [2.622, 1.268, 6.469], [8.585, 3.684, 6.482], [8.774, 4.814, 7.663], [2.877, 6.382, 7.388], [2.322, 1.742, 9.506], [6.706, 0.15, 6.25], [2.934, 7.616, 5.117], [1.292, 8.655, 6.831], [7.893, 1.741, 12.451], [8.154, 0.487, 6.977], [1.854, 2.555, 5.891], [6.888, 8.787, 10.307], [3.274, 4.961, 9.413], [6.694, 5.013, 15.5], [5.588, 4.266, 10.648], [9.471, 7.399, 7.049], [5.198, 4.373, 12.262], [7.084, 4.106, 5.892], [8.011, 6.301, 11.803], [9.263, 1.113, 11.898], [6.419, 0.895, 10.466], [2.012, 8.628, 10.084], [10.009, 3.853, 5.636], [5.543, 4.683, 8.039], [5.652, 7.544, 15.37], [10.15, 7.51, 10.938], [9.128, 6.251, 10.64], [9.166, 4.479, 15.053], [2.528, 9.812, 11.046], [2.164, 1.002, 8.029], [8.167, 5.443, 15.935], [2.068, 5.464, 8.452], [10.301, 0.723, 13.015], [3.957, 1.863, 9.668], [6.367, 3.586, 13.058], [8.352, 6.4, 7.681], [6.032, 5.204, 6.565], [10.206, 9.215, 8.822], [9.529, 3.515, 22.006], [2.023, 10.375, 21.388], [0.188, 1.153, 15.684], [2.561, 1.505, 14.144], [9.218, 1.768, 19.825], [2.868, 3.195, 17.757], [3.465, 8.776, 21.836], [5.278, 5.937, 12.807], [6.252, 7.282, 18.413], [2.286, 8.057, 16.014], [10.107, 8.859, 23.651], [6.029, 3.893, 20.858], [2.053, 1.78, 23.312], [3.234, 1.739, 21.65], [9.627, 8.569, 16.508], [2.664, 5.755, 19.503], [1.229, 10.365, 14.086], [4.282, 3.557, 21.802], [8.84, 1.596, 21.802], [2.442, 9.794, 18.734], [8.899, 10.195, 17.589], [6.964, 4.931, 22.547], [6.175, 10.427, 20.736], [5.415, 1.266, 13.611], [9.92, 7.209, 21.765], [7.366, 7.922, 23.577], [6.091, 6.795, 22.626], [1.057, 9.287, 17.128], [10.034, 10.35, 21.511], [1.658, 3.731, 21.513], [2.134, 8.827, 23.466], [3.14, 0.707, 17.115], [8.735, 6.919, 15.628], [0.78, 7.102, 23.226], [1.877, 6.991, 21.527], [3.633, 1.046, 19.688], [7.913, 6.674, 19.076], [6.165, 0.495, 18.628], [2.046, 5.206, 23.535], [7.155, 0.586, 16.815], [5.478, 3.51, 19.032], [8.308, 5.164, 17.563], [1.42, 1.866, 17.203], [8.073, 9.294, 20.076], [8.873, 5.419, 21.767], [7.617, 7.0, 21.114], [2.378, 4.886, 16.74], [9.485, 7.583, 18.281], [0.89, 6.757, 19.461], [3.177, 5.352, 21.827], [0.665, 3.564, 23.207], [2.078, 9.498, 12.522], [8.536, 8.718, 22.172], [10.049, 1.598, 23.494], [4.231, 0.76, 15.16], [10.011, 5.361, 19.859], [5.032, 5.856, 20.717], [7.533, 10.512, 22.17], [4.362, 6.837, 18.856], [10.07, 5.389, 23.547], [3.865, 4.007, 15.116], [5.55, 8.567, 21.389], [7.747, 4.669, 20.012], [3.455, 8.452, 19.893], [4.095, 6.942, 22.888], [4.461, 0.199, 22.074], [5.433, 1.835, 16.445], [8.25, 2.341, 17.312], [9.027, 3.549, 18.793], [5.748, 10.001, 15.547], [6.804, 2.062, 21.158], [0.841, 10.448, 23.1], [1.301, 3.644, 15.431], [10.636, 3.404, 17.621], [4.23, 5.666, 17.2], [3.716, 3.786, 12.327], [4.556, 2.035, 18.209], [7.961, 9.326, 15.47], [0.807, 8.8, 19.597], [9.435, 2.694, 15.676], [1.305, 6.503, 17.354], [2.856, 6.336, 15.113], [9.788, 10.211, 19.412], [3.014, 9.609, 14.965], [0.944, 0.819, 18.788], [6.308, 7.378, 11.608], [9.358, 7.517, 13.424], [7.683, 1.811, 14.934], [7.519, 3.107, 10.549], [6.702, 8.577, 13.196], [4.908, 5.747, 15.218], [3.498, 8.365, 17.543], [2.424, 3.471, 13.773]]}, "run_times": ["melt and quench of 2 cells with the learned potential PET-MAD, 64 runs (165 atoms): 2,116 to 9,102 s each on 4 vCPUs (AMD EPYC, Intel Xeon).", "r²SCAN relaxation, 128 runs (165 atoms): 138 to 1,027 s each on 16 vCPUs (AMD EPYC, Intel Xeon).", "HSE06 single point, 4 runs (165 atoms): 750 to 912 s each on 16 vCPUs (Intel Xeon)."]}